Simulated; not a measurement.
{"material": "amorphous Al₀.₆Zr₀.₄O₁.₇ on GaN", "family": "amorphous insulators on GaN and silicon carbide", "design": {"channel": "GaN", "host": "Al", "guest": "Zr", "share": 0.4, "nitrogen": 0}, "what": "one periodic stack of amorphous Al₀.₆Zr₀.₄O₁.₇ and GaN(0001), with two interfaces", "formula": "Al26Ga120Zr17H18N120O82", "method": "Quenched from the melt with the learned potential PET-MAD, and partly relaxed in r²SCAN with the channel's inner planes held. The barriers use this stack's line-up, HSE06 edges for the channel, and dielectric-dependent PBE0 edges for the vibrating glass. The channel is two mirrored halves, whose backs are capped with hydrogen and face each other across a gap.", "check_against_measurements": {"summary": "Barriers for holes were compared with 18 photoemission values from three groups, mostly of simple oxides on GaN. A change of insulator within one group's values was 0.63 eV off, against 1.03 eV for predicting no change, but among the metal oxides alone it was hardly better than predicting no change. Barriers for electrons failed the same check (1.6 eV off, no better than no change), and oxynitrides, the interface's own dipole and the other properties are unchecked.", "properties": {"barrier for holes": {"bar": "missed, with an error in a change of 0.63 eV, where 0.5 was allowed and predicting no change gives 1.03", "least_change_taken_as_resolved": "0.65 eV"}}, "failed": {"barrier for electrons": "an error in a change of 1.63 eV, against a bar of 0.50 and 1.60 for predicting no change"}}, "known_limit": "Against 12 measured cases on GaN and SiC, ten of this method's conduction edges were within about 0.8 eV, as often high as low. MgO's was about 3 eV too low, and that of an oxide of Al and Ti 1.5 eV too high. So a change in the barrier for electrons between insulators was no better than predicting none.", "caveats": ["By our own rule, a cell is partly crystallised if its cations' strongest Bragg peak is over half a perfect crystal's. Glassy ones have 0.15 to 0.4 of it, and some lie between.", "The hybrid's gaps of these glasses can miss those of real films by about 2 eV either way. Silica's is 9.9 eV against a measured 8.9 (Afanas'ev and Stesmans, 2000), and MgO's barriers on GaN are 2.3 eV for holes and 0.1 for electrons, against a measured 1.2 and 2.8 (Supardan and colleagues, 2019)."], "against_photoemission": "This very pair wasn't compared. In the check's Al₂O₃ on GaN, the insulator's conduction edge over the channel's valence edge is 0.13 eV above the median of 3 series of measurements (whose values span 0.8 eV), and the barrier for holes is within 0.1 eV of the median of 2 series of measurements (whose values span 0.8 eV). In the check's Al₀.₆₄Ti₀.₃₆O₁.₆₈ on GaN, the insulator's conduction edge over the channel's valence edge is 1.55 eV above one group's measured value, and the barrier for holes is 0.66 eV above one group's measured value. This design may miss by another amount.", "quench_ps": 13.8, "partly_crystallised": false, "strongest_bragg_peak_of_the_cations": 0.232, "barriers_ev": {"electrons": 2.337, "holes": 1.148}, "r2scan_gap_at_one_k_point_ev": 2.329, "largest_force_left_ev_angstrom": 0.068, "structure_from_learned_potential": {"lattice_angstrom": [[9.567, 5.524, 0.0], [-9.567, 5.524, 0.0], [0.0, 0.0, 45.976]], "sites_fractional": [["Ga", 0.9984, 0.5072, 0.6112], ["Ga", 0.1724, 0.8364, 0.6096], ["Ga", 0.9984, 0.0072, 0.6107], ["Ga", 0.1713, 0.3412, 0.6085], ["Ga", 0.3299, 0.6705, 0.6067], ["Ga", 0.3344, 0.1638, 0.6075], ["Ga", 0.4994, 0.4974, 0.6106], ["Ga", 0.6783, 0.8307, 0.6101], ["Ga", 0.5085, 0.0092, 0.6115], ["Ga", 0.6726, 0.3427, 0.6133], ["Ga", 0.8296, 0.6836, 0.6094], ["Ga", 0.8325, 0.1661, 0.613], ["N", 0.1615, 0.6686, 0.5941], ["N", 0.339, 0.0001, 0.5953], ["N", 0.1696, 0.1709, 0.5954], ["N", 0.3384, 0.5055, 0.595], ["N", 0.5083, 0.8387, 0.599], ["N", 0.5028, 0.3325, 0.5973], ["N", 0.6578, 0.6605, 0.5939], ["N", 0.8328, 0.0041, 0.5959], ["N", 0.6731, 0.1769, 0.5974], ["N", 0.8325, 0.5119, 0.5978], ["N", 0.0062, 0.8426, 0.5975], ["N", 0.9987, 0.337, 0.5985], ["Ga", 0.1649, 0.6665, 0.5528], ["Ga", 0.3342, 0.9995, 0.5533], ["Ga", 0.1667, 0.1669, 0.5534], ["Ga", 0.3346, 0.5003, 0.5532], ["Ga", 0.5022, 0.835, 0.5546], ["Ga", 0.5014, 0.3338, 0.5542], ["Ga", 0.6651, 0.6655, 0.5526], ["Ga", 0.8335, 0.0012, 0.5538], ["Ga", 0.6679, 0.1686, 0.5548], ["Ga", 0.8327, 0.5013, 0.5547], ["Ga", 0.0013, 0.8349, 0.5542], ["Ga", 0.9991, 0.3335, 0.5547], ["N", 0.0, 0.5, 0.5399], ["N", 0.1667, 0.8333, 0.5399], ["N", 0.0, 0.0, 0.5399], ["N", 0.1667, 0.3333, 0.5399], ["N", 0.3333, 0.6667, 0.5399], ["N", 0.3333, 0.1667, 0.5399], ["N", 0.5, 0.5, 0.5399], ["N", 0.6667, 0.8333, 0.5399], ["N", 0.5, 0.0, 0.5399], ["N", 0.6667, 0.3333, 0.5399], ["N", 0.8333, 0.6667, 0.5399], ["N", 0.8333, 0.1667, 0.5399], ["Ga", 0.0, 0.5, 0.4973], ["Ga", 0.1667, 0.8333, 0.4973], ["Ga", 0.0, 0.0, 0.4973], ["Ga", 0.1667, 0.3333, 0.4973], ["Ga", 0.3333, 0.6667, 0.4973], ["Ga", 0.3333, 0.1667, 0.4973], ["Ga", 0.5, 0.5, 0.4973], ["Ga", 0.6667, 0.8333, 0.4973], ["Ga", 0.5, 0.0, 0.4973], ["Ga", 0.6667, 0.3333, 0.4973], ["Ga", 0.8333, 0.6667, 0.4973], ["Ga", 0.8333, 0.1667, 0.4973], ["N", 0.1667, 0.6667, 0.4834], ["N", 0.3333, 1.0, 0.4834], ["N", 0.1667, 0.1667, 0.4834], ["N", 0.3333, 0.5, 0.4834], ["N", 0.5, 0.8333, 0.4834], ["N", 0.5, 0.3333, 0.4834], ["N", 0.6667, 0.6667, 0.4834], ["N", 0.8333, 1.0, 0.4834], ["N", 0.6667, 0.1667, 0.4834], ["N", 0.8333, 0.5, 0.4834], ["N", 0.0, 0.8333, 0.4834], ["N", 1.0, 0.3333, 0.4834], ["Ga", 0.1667, 0.6667, 0.4408], ["Ga", 0.3333, 1.0, 0.4408], ["Ga", 0.1667, 0.1667, 0.4408], ["Ga", 0.3333, 0.5, 0.4408], ["Ga", 0.5, 0.8333, 0.4408], ["Ga", 0.5, 0.3333, 0.4408], ["Ga", 0.6667, 0.6667, 0.4408], ["Ga", 0.8333, 1.0, 0.4408], ["Ga", 0.6667, 0.1667, 0.4408], ["Ga", 0.8333, 0.5, 0.4408], ["Ga", 0.0, 0.8333, 0.4408], ["Ga", 1.0, 0.3333, 0.4408], ["N", 0.0, 0.5, 0.4269], ["N", 0.1667, 0.8333, 0.4269], ["N", 0.0, 0.0, 0.4269], ["N", 0.1667, 0.3333, 0.4269], ["N", 0.3333, 0.6667, 0.4269], ["N", 0.3333, 0.1667, 0.4269], ["N", 0.5, 0.5, 0.4269], ["N", 0.6667, 0.8333, 0.4269], ["N", 0.5, 0.0, 0.4269], ["N", 0.6667, 0.3333, 0.4269], ["N", 0.8333, 0.6667, 0.4269], ["N", 0.8333, 0.1667, 0.4269], ["Ga", 0.0, 0.5, 0.3843], ["Ga", 0.1667, 0.8333, 0.3843], ["Ga", 0.0, 0.0, 0.3843], ["Ga", 0.1667, 0.3333, 0.3843], ["Ga", 0.3333, 0.6667, 0.3843], ["Ga", 0.3333, 0.1667, 0.3843], ["Ga", 0.5, 0.5, 0.3843], ["Ga", 0.6667, 0.8333, 0.3843], ["Ga", 0.5, 0.0, 0.3843], ["Ga", 0.6667, 0.3333, 0.3843], ["Ga", 0.8333, 0.6667, 0.3843], ["Ga", 0.8333, 0.1667, 0.3843], ["N", 0.1667, 0.6667, 0.3704], ["N", 0.3333, 1.0, 0.3704], ["N", 0.1667, 0.1667, 0.3704], ["N", 0.3333, 0.5, 0.3704], ["N", 0.5, 0.8333, 0.3704], ["N", 0.5, 0.3333, 0.3704], ["N", 0.6667, 0.6667, 0.3704], ["N", 0.8333, 1.0, 0.3704], ["N", 0.6667, 0.1667, 0.3704], ["N", 0.8333, 0.5, 0.3704], ["N", 0.0, 0.8333, 0.3704], ["N", 1.0, 0.3333, 0.3704], ["H", 0.3333, 1.0, 0.3482], ["H", 0.1667, 0.1667, 0.3482], ["H", 0.3333, 0.5, 0.3482], ["H", 0.5, 0.8333, 0.3482], ["H", 0.6667, 0.6667, 0.3482], ["H", 0.6667, 0.1667, 0.3482], ["H", 0.8333, 0.5, 0.3482], ["H", 0.0, 0.8333, 0.3482], ["H", 1.0, 0.3333, 0.3482], ["Ga", 0.9978, 0.4971, 0.0006], ["Ga", 0.166, 0.8349, 0.9994], ["Ga", 0.0013, 0.0008, 0.9989], ["Ga", 0.1693, 0.3387, 0.9995], ["Ga", 0.3365, 0.6711, 0.0032], ["Ga", 0.3359, 0.1673, 0.0006], ["Ga", 0.5009, 0.4987, 0.0011], ["Ga", 0.6675, 0.8339, 0.0007], ["Ga", 0.504, 0.0005, 0.9997], ["Ga", 0.6684, 0.3347, 0.0018], ["Ga", 0.8361, 0.6661, 0.9984], ["Ga", 0.836, 0.1649, 0.0011], ["N", 0.164, 0.667, 0.0134], ["N", 0.335, 0.0005, 0.0137], ["N", 0.1686, 0.1698, 0.0125], ["N", 0.3353, 0.5016, 0.0145], ["N", 0.5038, 0.8364, 0.0155], ["N", 0.4998, 0.3321, 0.0148], ["N", 0.6681, 0.6655, 0.0132], ["N", 0.8368, 0.9993, 0.0146], ["N", 0.6693, 0.1673, 0.0136], ["N", 0.8346, 0.4997, 0.0151], ["N", 0.0013, 0.8356, 0.0133], ["N", 0.0026, 0.3339, 0.0146], ["Ga", 0.1655, 0.6667, 0.0564], ["Ga", 0.3337, 0.9999, 0.0562], ["Ga", 0.1665, 0.167, 0.0559], ["Ga", 0.3334, 0.4996, 0.0568], ["Ga", 0.5014, 0.8345, 0.0572], ["Ga", 0.4999, 0.333, 0.0569], ["Ga", 0.6675, 0.6667, 0.056], ["Ga", 0.8342, 0.9998, 0.0566], ["Ga", 0.667, 0.1665, 0.0564], ["Ga", 0.8338, 0.5004, 0.0568], ["Ga", 1.0, 0.8336, 0.0559], ["Ga", 0.0005, 0.3336, 0.0567], ["N", 0.0, 0.5, 0.0704], ["N", 0.1667, 0.8333, 0.0704], ["N", 0.0, 0.0, 0.0704], ["N", 0.1667, 0.3333, 0.0704], ["N", 0.3333, 0.6667, 0.0704], ["N", 0.3333, 0.1667, 0.0704], ["N", 0.5, 0.5, 0.0704], ["N", 0.6667, 0.8333, 0.0704], ["N", 0.5, 0.0, 0.0704], ["N", 0.6667, 0.3333, 0.0704], ["N", 0.8333, 0.6667, 0.0704], ["N", 0.8333, 0.1667, 0.0704], ["Ga", 0.0, 0.5, 0.113], ["Ga", 0.1667, 0.8333, 0.113], ["Ga", 0.0, 0.0, 0.113], ["Ga", 0.1667, 0.3333, 0.113], ["Ga", 0.3333, 0.6667, 0.113], ["Ga", 0.3333, 0.1667, 0.113], ["Ga", 0.5, 0.5, 0.113], ["Ga", 0.6667, 0.8333, 0.113], ["Ga", 0.5, 0.0, 0.113], ["Ga", 0.6667, 0.3333, 0.113], ["Ga", 0.8333, 0.6667, 0.113], ["Ga", 0.8333, 0.1667, 0.113], ["N", 0.1667, 0.6667, 0.1269], ["N", 0.3333, 1.0, 0.1269], ["N", 0.1667, 0.1667, 0.1269], ["N", 0.3333, 0.5, 0.1269], ["N", 0.5, 0.8333, 0.1269], ["N", 0.5, 0.3333, 0.1269], ["N", 0.6667, 0.6667, 0.1269], ["N", 0.8333, 1.0, 0.1269], ["N", 0.6667, 0.1667, 0.1269], ["N", 0.8333, 0.5, 0.1269], ["N", 0.0, 0.8333, 0.1269], ["N", 1.0, 0.3333, 0.1269], ["Ga", 0.1667, 0.6667, 0.1695], ["Ga", 0.3333, 1.0, 0.1695], ["Ga", 0.1667, 0.1667, 0.1695], ["Ga", 0.3333, 0.5, 0.1695], ["Ga", 0.5, 0.8333, 0.1695], ["Ga", 0.5, 0.3333, 0.1695], ["Ga", 0.6667, 0.6667, 0.1695], ["Ga", 0.8333, 1.0, 0.1695], ["Ga", 0.6667, 0.1667, 0.1695], ["Ga", 0.8333, 0.5, 0.1695], ["Ga", 0.0, 0.8333, 0.1695], ["Ga", 1.0, 0.3333, 0.1695], ["N", 0.0, 0.5, 0.1834], ["N", 0.1667, 0.8333, 0.1834], ["N", 0.0, 0.0, 0.1834], ["N", 0.1667, 0.3333, 0.1834], ["N", 0.3333, 0.6667, 0.1834], ["N", 0.3333, 0.1667, 0.1834], ["N", 0.5, 0.5, 0.1834], ["N", 0.6667, 0.8333, 0.1834], ["N", 0.5, 0.0, 0.1834], ["N", 0.6667, 0.3333, 0.1834], ["N", 0.8333, 0.6667, 0.1834], ["N", 0.8333, 0.1667, 0.1834], ["Ga", 0.0, 0.5, 0.226], ["Ga", 0.1667, 0.8333, 0.226], ["Ga", 0.0, 0.0, 0.226], ["Ga", 0.1667, 0.3333, 0.226], ["Ga", 0.3333, 0.6667, 0.226], ["Ga", 0.3333, 0.1667, 0.226], ["Ga", 0.5, 0.5, 0.226], ["Ga", 0.6667, 0.8333, 0.226], ["Ga", 0.5, 0.0, 0.226], ["Ga", 0.6667, 0.3333, 0.226], ["Ga", 0.8333, 0.6667, 0.226], ["Ga", 0.8333, 0.1667, 0.226], ["N", 0.1667, 0.6667, 0.2399], ["N", 0.3333, 1.0, 0.2399], ["N", 0.1667, 0.1667, 0.2399], ["N", 0.3333, 0.5, 0.2399], ["N", 0.5, 0.8333, 0.2399], ["N", 0.5, 0.3333, 0.2399], ["N", 0.6667, 0.6667, 0.2399], ["N", 0.8333, 1.0, 0.2399], ["N", 0.6667, 0.1667, 0.2399], ["N", 0.8333, 0.5, 0.2399], ["N", 0.0, 0.8333, 0.2399], ["N", 1.0, 0.3333, 0.2399], ["H", 0.3333, 1.0, 0.2621], ["H", 0.1667, 0.1667, 0.2621], ["H", 0.3333, 0.5, 0.2621], ["H", 0.5, 0.8333, 0.2621], ["H", 0.6667, 0.6667, 0.2621], ["H", 0.6667, 0.1667, 0.2621], ["H", 0.8333, 0.5, 0.2621], ["H", 0.0, 0.8333, 0.2621], ["H", 1.0, 0.3333, 0.2621], ["O", 0.2102, 0.8393, 0.6493], ["O", 0.4796, 0.5532, 0.7805], ["O", 0.741, 0.0448, 0.9014], ["O", 0.2807, 0.4481, 0.8972], ["O", 0.3833, 0.6329, 0.7374], ["Zr", 0.738, 0.6549, 0.7623], ["O", 0.8689, 0.1652, 0.9619], ["Al", 0.8756, 0.1799, 0.8767], ["O", 0.3036, 0.3234, 0.754], ["O", 0.6997, 0.3664, 0.6546], ["O", 0.4696, 0.9007, 0.8742], ["O", 0.0455, 0.2352, 0.8583], ["Al", 0.7593, 0.128, 0.7873], ["Zr", 0.6847, 0.3862, 0.8792], ["O", 0.8059, 0.241, 0.7571], ["O", 0.3515, 0.9759, 0.7847], ["O", 0.2096, 0.3642, 0.8075], ["Al", 0.0679, 0.2012, 0.8211], ["O", 0.5244, 0.6411, 0.9123], ["O", 0.0885, 0.4468, 0.7461], ["O", 0.1552, 0.1843, 0.6959], ["O", 0.9606, 0.4525, 0.9602], ["Zr", 0.5678, 0.4216, 0.6886], ["O", 0.8212, 0.4547, 0.91], ["O", 0.7884, 0.022, 0.8492], ["O", 0.0004, 0.1466, 0.7366], ["O", 0.9979, 0.4164, 0.8134], ["O", 0.4679, 0.4638, 0.9607], ["O", 0.9138, 0.7753, 0.7447], ["O", 0.1789, 0.7503, 0.747], ["Al", 0.8187, 0.7892, 0.6763], ["Al", 0.8304, 0.4917, 0.9462], ["Al", 0.2094, 0.7943, 0.7845], ["O", 0.5507, 0.2126, 0.7578], ["Al", 0.3578, 0.3753, 0.7907], ["O", 0.7601, 0.393, 0.7091], ["O", 0.2199, 0.5985, 0.695], ["Al", 0.9599, 0.2834, 0.737], ["Zr", 0.5728, 0.8437, 0.7141], ["O", 0.2673, 0.5852, 0.8443], ["Zr", 0.3565, 0.5404, 0.9376], ["O", 0.2756, 0.6735, 0.7917], ["Al", 0.7235, 0.348, 0.7492], ["O", 0.1668, 0.3748, 0.959], ["Al", 0.8379, 0.3506, 0.829], ["O", 0.5329, 0.1851, 0.859], ["Al", 0.2043, 0.609, 0.7331], ["O", 0.1728, 0.1504, 0.9041], ["O", 0.9915, 0.2595, 0.91], ["Zr", 0.6845, 0.1945, 0.6804], ["Al", 0.1957, 0.1934, 0.6598], ["O", 0.4702, 0.885, 0.7498], ["Zr", 0.9345, 0.0946, 0.688], ["O", 0.9085, 0.1213, 0.8], ["Al", 0.1288, 0.9312, 0.8316], ["Zr", 0.3502, 0.5436, 0.6713], ["O", 0.2971, 0.9323, 0.7006], ["Al", 0.6791, 0.7031, 0.8916], ["O", 0.7883, 0.4736, 0.8363], ["O", 0.8601, 0.6478, 0.9605], ["O", 0.6496, 0.7867, 0.7493], ["O", 0.2204, 0.3542, 0.6475], ["Al", 0.3434, 0.0071, 0.6659], ["O", 0.003, 0.8244, 0.8581], ["O", 0.5916, 0.0369, 0.7087], ["O", 0.2675, 0.6309, 0.6438], ["Zr", 0.3452, 0.8519, 0.9374], ["Al", 0.1534, 0.6681, 0.6675], ["O", 0.6853, 0.8543, 0.9616], ["Al", 0.4037, 0.0207, 0.8729], ["O", 0.7667, 0.6107, 0.6805], ["O", 0.0166, 0.0065, 0.9575], ["O", 0.3038, 0.1308, 0.6483], ["O", 0.7672, 0.4966, 0.7702], ["O", 0.3044, 0.9927, 0.8411], ["Al", 0.5063, 0.3364, 0.9447], ["O", 0.2157, 0.0411, 0.74], ["O", 0.2968, 0.6832, 0.9117], ["Zr", 0.8609, 0.6799, 0.8354], ["O", 0.7665, 0.9039, 0.6945], ["Al", 0.1749, 0.1753, 0.7341], ["O", 0.5079, 0.0492, 0.6509], ["O", 0.1912, 0.8623, 0.9587], ["O", 0.3505, 0.1801, 0.9587], ["O", 0.7953, 0.7995, 0.6385], ["Zr", 0.386, 0.6582, 0.8766], ["Al", 0.4246, 0.4922, 0.7384], ["Zr", 0.0811, 0.843, 0.7189], ["O", 0.4284, 0.2884, 0.8085], ["O", 0.5301, 0.3418, 0.908], ["O", 0.5004, 0.9865, 0.9602], ["O", 0.7975, 0.1346, 0.6527], ["Al", 0.6437, 0.9366, 0.872], ["O", 0.3149, 0.9817, 0.9075], ["Al", 0.1759, 0.5097, 0.8122], ["O", 0.5982, 0.5232, 0.7304], ["Zr", 0.4739, 0.1449, 0.8127], ["O", 0.5131, 0.73, 0.6789], ["O", 0.7165, 0.5949, 0.8706], ["Zr", 0.19, 0.0384, 0.9332], ["Zr", 0.4901, 0.7561, 0.7773], ["O", 0.8866, 0.2418, 0.701], ["O", 0.9902, 0.9009, 0.6885], ["O", 0.3472, 0.6851, 0.9635], ["Al", 0.8694, 0.5267, 0.6806], ["O", 0.8147, 0.2886, 0.865], ["O", 0.9875, 0.5354, 0.651], ["Zr", 0.8257, 0.9789, 0.9353], ["O", 0.6515, 0.9405, 0.7965], ["O", 0.0211, 0.0874, 0.6475], ["Al", 0.1434, 0.2811, 0.8908], ["O", 0.0293, 0.6651, 0.6956], ["Zr", 0.4137, 0.0371, 0.7379], ["Al", 0.8014, 0.9474, 0.8156], ["O", 0.0948, 0.0606, 0.8206], ["O", 0.3861, 0.4293, 0.7013], ["O", 0.0752, 0.7827, 0.8074], ["O", 0.4945, 0.2135, 0.6951], ["O", 0.6917, 0.2083, 0.8099], ["O", 0.7849, 0.7784, 0.8081], ["O", 0.5042, 0.492, 0.6511], ["Al", 0.9945, 0.3214, 0.9455], ["O", 0.5985, 0.7622, 0.8645], ["O", 0.6615, 0.3601, 0.9619], ["O", 0.8201, 0.8439, 0.9075]]}, "structure_after_r2scan": {"lattice_angstrom": [[9.567, 5.524, 0.0], [-9.567, 5.524, 0.0], [0.0, 0.0, 45.976]], "sites_fractional": [["Ga", 0.997, 0.5052, 0.6109], ["Ga", 0.1711, 0.835, 0.6105], ["Ga", 0.9972, 0.0051, 0.6106], ["Ga", 0.1684, 0.3385, 0.6086], ["Ga", 0.3282, 0.6679, 0.6072], ["Ga", 0.3321, 0.1615, 0.6075], ["Ga", 0.4973, 0.4945, 0.6106], ["Ga", 0.6762, 0.8277, 0.6102], ["Ga", 0.505, 0.0055, 0.6114], ["Ga", 0.6715, 0.3396, 0.6129], ["Ga", 0.8274, 0.6808, 0.6094], ["Ga", 0.8294, 0.1619, 0.6128], ["N", 0.1609, 0.6676, 0.5943], ["N", 0.3367, 0.9979, 0.5953], ["N", 0.1678, 0.1694, 0.5953], ["N", 0.336, 0.5027, 0.5953], ["N", 0.5064, 0.8359, 0.5989], ["N", 0.5014, 0.33, 0.5972], ["N", 0.656, 0.6578, 0.5938], ["N", 0.8312, 0.0006, 0.5958], ["N", 0.6704, 0.1734, 0.5972], ["N", 0.8308, 0.5096, 0.5976], ["N", 0.0042, 0.8401, 0.5976], ["N", 0.9962, 0.3343, 0.5983], ["Ga", 0.165, 0.6667, 0.553], ["Ga", 0.3338, 0.9991, 0.5535], ["Ga", 0.1666, 0.1669, 0.5534], ["Ga", 0.3345, 0.5002, 0.5534], ["Ga", 0.502, 0.8346, 0.5547], ["Ga", 0.5013, 0.3335, 0.5543], ["Ga", 0.6649, 0.6652, 0.5526], ["Ga", 0.8332, 0.0007, 0.5538], ["Ga", 0.6675, 0.1682, 0.5547], ["Ga", 0.8325, 0.5012, 0.5546], ["Ga", 0.0013, 0.8346, 0.5544], ["Ga", 0.9987, 0.3332, 0.5548], ["N", 0.0, 0.5, 0.5399], ["N", 0.1667, 0.8333, 0.5399], ["N", 0.0, 0.0, 0.5399], ["N", 0.1667, 0.3333, 0.5399], ["N", 0.3333, 0.6667, 0.5399], ["N", 0.3333, 0.1667, 0.5399], ["N", 0.5, 0.5, 0.5399], ["N", 0.6667, 0.8333, 0.5399], ["N", 0.5, 0.0, 0.5399], ["N", 0.6667, 0.3333, 0.5399], ["N", 0.8333, 0.6667, 0.5399], ["N", 0.8333, 0.1667, 0.5399], ["Ga", 0.0, 0.5, 0.4973], ["Ga", 0.1667, 0.8333, 0.4973], ["Ga", 0.0, 0.0, 0.4973], ["Ga", 0.1667, 0.3333, 0.4973], ["Ga", 0.3333, 0.6667, 0.4973], ["Ga", 0.3333, 0.1667, 0.4973], ["Ga", 0.5, 0.5, 0.4973], ["Ga", 0.6667, 0.8333, 0.4973], ["Ga", 0.5, 0.0, 0.4973], ["Ga", 0.6667, 0.3333, 0.4973], ["Ga", 0.8333, 0.6667, 0.4973], ["Ga", 0.8333, 0.1667, 0.4973], ["N", 0.1667, 0.6667, 0.4834], ["N", 0.3333, 1.0, 0.4834], ["N", 0.1667, 0.1667, 0.4834], ["N", 0.3333, 0.5, 0.4834], ["N", 0.5, 0.8333, 0.4834], ["N", 0.5, 0.3333, 0.4834], ["N", 0.6667, 0.6667, 0.4834], ["N", 0.8333, 1.0, 0.4834], ["N", 0.6667, 0.1667, 0.4834], ["N", 0.8333, 0.5, 0.4834], ["N", 0.0, 0.8333, 0.4834], ["N", 1.0, 0.3333, 0.4834], ["Ga", 0.1667, 0.6667, 0.4408], ["Ga", 0.3333, 1.0, 0.4408], ["Ga", 0.1667, 0.1667, 0.4408], ["Ga", 0.3333, 0.5, 0.4408], ["Ga", 0.5, 0.8333, 0.4408], ["Ga", 0.5, 0.3333, 0.4408], ["Ga", 0.6667, 0.6667, 0.4408], ["Ga", 0.8333, 1.0, 0.4408], ["Ga", 0.6667, 0.1667, 0.4408], ["Ga", 0.8333, 0.5, 0.4408], ["Ga", 0.0, 0.8333, 0.4408], ["Ga", 1.0, 0.3333, 0.4408], ["N", 0.0, 0.5, 0.4269], ["N", 0.1667, 0.8333, 0.4269], ["N", 0.0, 0.0, 0.4269], ["N", 0.1667, 0.3333, 0.4269], ["N", 0.3333, 0.6667, 0.4269], ["N", 0.3333, 0.1667, 0.4269], ["N", 0.5, 0.5, 0.4269], ["N", 0.6667, 0.8333, 0.4269], ["N", 0.5, 0.0, 0.4269], ["N", 0.6667, 0.3333, 0.4269], ["N", 0.8333, 0.6667, 0.4269], ["N", 0.8333, 0.1667, 0.4269], ["Ga", 0.0, 0.5, 0.3843], ["Ga", 0.1667, 0.8333, 0.3843], ["Ga", 0.0, 0.0, 0.3843], ["Ga", 0.1667, 0.3333, 0.3843], ["Ga", 0.3333, 0.6667, 0.3843], ["Ga", 0.3333, 0.1667, 0.3843], ["Ga", 0.5, 0.5, 0.3843], ["Ga", 0.6667, 0.8333, 0.3843], ["Ga", 0.5, 0.0, 0.3843], ["Ga", 0.6667, 0.3333, 0.3843], ["Ga", 0.8333, 0.6667, 0.3843], ["Ga", 0.8333, 0.1667, 0.3843], ["N", 0.1667, 0.6667, 0.3704], ["N", 0.3333, 1.0, 0.3704], ["N", 0.1667, 0.1667, 0.3704], ["N", 0.3333, 0.5, 0.3704], ["N", 0.5, 0.8333, 0.3704], ["N", 0.5, 0.3333, 0.3704], ["N", 0.6667, 0.6667, 0.3704], ["N", 0.8333, 1.0, 0.3704], ["N", 0.6667, 0.1667, 0.3704], ["N", 0.8333, 0.5, 0.3704], ["N", 0.0, 0.8333, 0.3704], ["N", 1.0, 0.3333, 0.3704], ["H", 0.3333, 1.0, 0.3482], ["H", 0.1667, 0.1667, 0.3482], ["H", 0.3333, 0.5, 0.3482], ["H", 0.5, 0.8333, 0.3482], ["H", 0.6667, 0.6667, 0.3482], ["H", 0.6667, 0.1667, 0.3482], ["H", 0.8333, 0.5, 0.3482], ["H", 0.0, 0.8333, 0.3482], ["H", 1.0, 0.3333, 0.3482], ["Ga", 0.9962, 0.4945, 0.0003], ["Ga", 0.1653, 0.8326, 0.9993], ["Ga", 0.9998, 0.9982, 0.9991], ["Ga", 0.167, 0.3359, 0.9995], ["Ga", 0.3356, 0.6692, 0.0031], ["Ga", 0.3346, 0.1653, 0.0007], ["Ga", 0.4994, 0.4967, 0.0007], ["Ga", 0.6661, 0.8317, 0.0007], ["Ga", 0.5018, 0.9979, 0.9991], ["Ga", 0.667, 0.3328, 0.0016], ["Ga", 0.835, 0.664, 0.9981], ["Ga", 0.8343, 0.1624, 0.0008], ["N", 0.1629, 0.6646, 0.0133], ["N", 0.334, 0.9987, 0.0136], ["N", 0.1674, 0.1678, 0.0125], ["N", 0.3338, 0.4993, 0.0144], ["N", 0.5027, 0.8349, 0.0153], ["N", 0.4988, 0.3305, 0.0147], ["N", 0.667, 0.6632, 0.0131], ["N", 0.8356, 0.9974, 0.0146], ["N", 0.6676, 0.165, 0.0133], ["N", 0.8336, 0.4978, 0.0149], ["N", 0.0003, 0.833, 0.0133], ["N", 0.0008, 0.3316, 0.0145], ["Ga", 0.1652, 0.6664, 0.0563], ["Ga", 0.3336, 0.9996, 0.0561], ["Ga", 0.1664, 0.1668, 0.0559], ["Ga", 0.3333, 0.4994, 0.0567], ["Ga", 0.5012, 0.8345, 0.057], ["Ga", 0.4998, 0.333, 0.0569], ["Ga", 0.6673, 0.6663, 0.0559], ["Ga", 0.834, 0.9996, 0.0566], ["Ga", 0.6666, 0.1661, 0.0562], ["Ga", 0.8337, 0.5003, 0.0566], ["Ga", 0.9997, 0.8331, 0.0558], ["Ga", 0.0002, 0.3334, 0.0566], ["N", 0.0, 0.5, 0.0704], ["N", 0.1667, 0.8333, 0.0704], ["N", 0.0, 0.0, 0.0704], ["N", 0.1667, 0.3333, 0.0704], ["N", 0.3333, 0.6667, 0.0704], ["N", 0.3333, 0.1667, 0.0704], ["N", 0.5, 0.5, 0.0704], ["N", 0.6667, 0.8333, 0.0704], ["N", 0.5, 0.0, 0.0704], ["N", 0.6667, 0.3333, 0.0704], ["N", 0.8333, 0.6667, 0.0704], ["N", 0.8333, 0.1667, 0.0704], ["Ga", 0.0, 0.5, 0.113], ["Ga", 0.1667, 0.8333, 0.113], ["Ga", 0.0, 0.0, 0.113], ["Ga", 0.1667, 0.3333, 0.113], ["Ga", 0.3333, 0.6667, 0.113], ["Ga", 0.3333, 0.1667, 0.113], ["Ga", 0.5, 0.5, 0.113], ["Ga", 0.6667, 0.8333, 0.113], ["Ga", 0.5, 0.0, 0.113], ["Ga", 0.6667, 0.3333, 0.113], ["Ga", 0.8333, 0.6667, 0.113], ["Ga", 0.8333, 0.1667, 0.113], ["N", 0.1667, 0.6667, 0.1269], ["N", 0.3333, 1.0, 0.1269], ["N", 0.1667, 0.1667, 0.1269], ["N", 0.3333, 0.5, 0.1269], ["N", 0.5, 0.8333, 0.1269], ["N", 0.5, 0.3333, 0.1269], ["N", 0.6667, 0.6667, 0.1269], ["N", 0.8333, 1.0, 0.1269], ["N", 0.6667, 0.1667, 0.1269], ["N", 0.8333, 0.5, 0.1269], ["N", 0.0, 0.8333, 0.1269], ["N", 1.0, 0.3333, 0.1269], ["Ga", 0.1667, 0.6667, 0.1695], ["Ga", 0.3333, 1.0, 0.1695], ["Ga", 0.1667, 0.1667, 0.1695], ["Ga", 0.3333, 0.5, 0.1695], ["Ga", 0.5, 0.8333, 0.1695], ["Ga", 0.5, 0.3333, 0.1695], ["Ga", 0.6667, 0.6667, 0.1695], ["Ga", 0.8333, 1.0, 0.1695], ["Ga", 0.6667, 0.1667, 0.1695], ["Ga", 0.8333, 0.5, 0.1695], ["Ga", 0.0, 0.8333, 0.1695], ["Ga", 1.0, 0.3333, 0.1695], ["N", 0.0, 0.5, 0.1834], ["N", 0.1667, 0.8333, 0.1834], ["N", 0.0, 0.0, 0.1834], ["N", 0.1667, 0.3333, 0.1834], ["N", 0.3333, 0.6667, 0.1834], ["N", 0.3333, 0.1667, 0.1834], ["N", 0.5, 0.5, 0.1834], ["N", 0.6667, 0.8333, 0.1834], ["N", 0.5, 0.0, 0.1834], ["N", 0.6667, 0.3333, 0.1834], ["N", 0.8333, 0.6667, 0.1834], ["N", 0.8333, 0.1667, 0.1834], ["Ga", 0.0, 0.5, 0.226], ["Ga", 0.1667, 0.8333, 0.226], ["Ga", 0.0, 0.0, 0.226], ["Ga", 0.1667, 0.3333, 0.226], ["Ga", 0.3333, 0.6667, 0.226], ["Ga", 0.3333, 0.1667, 0.226], ["Ga", 0.5, 0.5, 0.226], ["Ga", 0.6667, 0.8333, 0.226], ["Ga", 0.5, 0.0, 0.226], ["Ga", 0.6667, 0.3333, 0.226], ["Ga", 0.8333, 0.6667, 0.226], ["Ga", 0.8333, 0.1667, 0.226], ["N", 0.1667, 0.6667, 0.2399], ["N", 0.3333, 1.0, 0.2399], ["N", 0.1667, 0.1667, 0.2399], ["N", 0.3333, 0.5, 0.2399], ["N", 0.5, 0.8333, 0.2399], ["N", 0.5, 0.3333, 0.2399], ["N", 0.6667, 0.6667, 0.2399], ["N", 0.8333, 1.0, 0.2399], ["N", 0.6667, 0.1667, 0.2399], ["N", 0.8333, 0.5, 0.2399], ["N", 0.0, 0.8333, 0.2399], ["N", 1.0, 0.3333, 0.2399], ["H", 0.3333, 1.0, 0.2621], ["H", 0.1667, 0.1667, 0.2621], ["H", 0.3333, 0.5, 0.2621], ["H", 0.5, 0.8333, 0.2621], ["H", 0.6667, 0.6667, 0.2621], ["H", 0.6667, 0.1667, 0.2621], ["H", 0.8333, 0.5, 0.2621], ["H", 0.0, 0.8333, 0.2621], ["H", 1.0, 0.3333, 0.2621], ["O", 0.2079, 0.8388, 0.65], ["O", 0.4693, 0.5355, 0.7804], ["O", 0.7372, 0.0377, 0.9022], ["O", 0.2741, 0.437, 0.8969], ["O", 0.3702, 0.6134, 0.7379], ["Zr", 0.7225, 0.6346, 0.7622], ["O", 0.8649, 0.1591, 0.9616], ["Al", 0.8671, 0.1696, 0.8766], ["O", 0.2914, 0.3067, 0.754], ["O", 0.7004, 0.3602, 0.6542], ["O", 0.4608, 0.8898, 0.877], ["O", 0.0352, 0.2185, 0.8582], ["Al", 0.7473, 0.1127, 0.7874], ["Zr", 0.6784, 0.3767, 0.8792], ["O", 0.7936, 0.2245, 0.7569], ["O", 0.339, 0.9574, 0.7858], ["O", 0.1971, 0.3477, 0.8074], ["Al", 0.0568, 0.1831, 0.8209], ["O", 0.5156, 0.6306, 0.9125], ["O", 0.0763, 0.4324, 0.7451], ["O", 0.1468, 0.1689, 0.6963], ["O", 0.9559, 0.4475, 0.9601], ["Zr", 0.5566, 0.4085, 0.6876], ["O", 0.8182, 0.4498, 0.9096], ["O", 0.7744, 0.0092, 0.8497], ["O", 0.989, 0.1317, 0.7365], ["O", 0.9864, 0.4022, 0.8135], ["O", 0.4632, 0.4579, 0.9607], ["O", 0.8994, 0.7562, 0.7451], ["O", 0.1686, 0.7376, 0.7474], ["Al", 0.8051, 0.7758, 0.6767], ["Al", 0.8262, 0.487, 0.9457], ["Al", 0.1964, 0.7762, 0.7854], ["O", 0.5363, 0.1939, 0.7559], ["Al", 0.3457, 0.3579, 0.7907], ["O", 0.7449, 0.3758, 0.7086], ["O", 0.2152, 0.5983, 0.6954], ["Al", 0.948, 0.2681, 0.7369], ["Zr", 0.5635, 0.8311, 0.7142], ["O", 0.2598, 0.5706, 0.8442], ["Zr", 0.3472, 0.5308, 0.9376], ["O", 0.2623, 0.6554, 0.7917], ["Al", 0.7091, 0.3295, 0.7483], ["O", 0.1603, 0.3674, 0.9589], ["Al", 0.8258, 0.3377, 0.8286], ["O", 0.5223, 0.1719, 0.8592], ["Al", 0.1944, 0.5965, 0.7335], ["O", 0.1623, 0.141, 0.905], ["O", 0.9862, 0.2573, 0.9094], ["Zr", 0.6763, 0.1805, 0.68], ["Al", 0.1895, 0.1879, 0.6602], ["O", 0.4566, 0.8648, 0.7498], ["Zr", 0.9262, 0.0805, 0.6881], ["O", 0.8947, 0.102, 0.8005], ["Al", 0.1195, 0.918, 0.8317], ["Zr", 0.3381, 0.5335, 0.6722], ["O", 0.2866, 0.9223, 0.7012], ["Al", 0.6696, 0.6917, 0.8918], ["O", 0.7778, 0.4615, 0.8362], ["O", 0.8545, 0.6428, 0.9601], ["O", 0.6371, 0.7702, 0.7495], ["O", 0.2095, 0.3471, 0.648], ["Al", 0.3475, 0.0162, 0.6682], ["O", 0.9909, 0.8171, 0.8581], ["O", 0.5794, 0.0225, 0.7084], ["O", 0.2654, 0.6277, 0.6442], ["Zr", 0.3396, 0.842, 0.9368], ["Al", 0.1489, 0.667, 0.6677], ["O", 0.681, 0.847, 0.9616], ["Al", 0.3947, 0.0091, 0.8737], ["O", 0.7549, 0.5976, 0.6804], ["O", 0.0119, 0.9994, 0.9579], ["O", 0.2964, 0.126, 0.6477], ["O", 0.7523, 0.4766, 0.7698], ["O", 0.2939, 0.9753, 0.842], ["Al", 0.502, 0.3308, 0.9446], ["O", 0.1998, 0.0229, 0.7411], ["O", 0.284, 0.6671, 0.9121], ["Zr", 0.8514, 0.6694, 0.8356], ["O", 0.7555, 0.8929, 0.6946], ["Al", 0.1623, 0.1582, 0.7345], ["O", 0.5032, 0.0414, 0.6506], ["O", 0.1877, 0.8552, 0.9587], ["O", 0.347, 0.1753, 0.9588], ["O", 0.7877, 0.7909, 0.639], ["Zr", 0.3758, 0.6447, 0.8769], ["Al", 0.4122, 0.474, 0.7381], ["Zr", 0.0669, 0.828, 0.7193], ["O", 0.419, 0.2735, 0.8086], ["O", 0.5234, 0.3327, 0.9079], ["O", 0.4933, 0.9793, 0.9596], ["O", 0.7912, 0.1251, 0.6521], ["Al", 0.635, 0.9256, 0.8738], ["O", 0.3058, 0.9735, 0.9078], ["Al", 0.1643, 0.4928, 0.8125], ["O", 0.5857, 0.5067, 0.7299], ["Zr", 0.4619, 0.1288, 0.8136], ["O", 0.5081, 0.7134, 0.6795], ["O", 0.7073, 0.5837, 0.8709], ["Zr", 0.1863, 0.0317, 0.9337], ["Zr", 0.477, 0.7369, 0.7774], ["O", 0.8769, 0.2278, 0.7009], ["O", 0.976, 0.8879, 0.6894], ["O", 0.3445, 0.68, 0.9634], ["Al", 0.8585, 0.513, 0.6793], ["O", 0.8043, 0.2768, 0.8647], ["O", 0.9851, 0.5333, 0.6504], ["Zr", 0.8227, 0.9703, 0.9356], ["O", 0.6357, 0.9248, 0.7966], ["O", 0.0157, 0.0789, 0.6477], ["Al", 0.1349, 0.2711, 0.8905], ["O", 0.0163, 0.6528, 0.6955], ["Zr", 0.3961, 0.013, 0.7393], ["Al", 0.7811, 0.9297, 0.8163], ["O", 0.0965, 0.0519, 0.8195], ["O", 0.3736, 0.4127, 0.7009], ["O", 0.0633, 0.7661, 0.8082], ["O", 0.4795, 0.196, 0.6909], ["O", 0.68, 0.1946, 0.8097], ["O", 0.7713, 0.7643, 0.8087], ["O", 0.494, 0.4798, 0.6509], ["Al", 0.9881, 0.3156, 0.9451], ["O", 0.5887, 0.7516, 0.8649], ["O", 0.658, 0.3555, 0.9616], ["O", 0.8101, 0.8338, 0.9075]]}, "definitions": "The barrier for holes is the channel's valence edge less the insulator's, and that for electrons is the insulator's conduction edge less the channel's. By our own rule, the glass's valence edge passes over one filled level for every 20 anions, which in oxides usually puts it 0.2 to 0.7 eV under the highest, and with nitrogen can put it further. Its conduction edge passes over up to as many empty levels that are spread over fewer than ten atoms.", "run_times": ["r²SCAN and HSE06 on the channel's crystal (4 atoms): 11 s on 16 vCPUs (Intel Xeon).", "melt, quench and vibrations of the glass with PET-MAD, 6 runs (108 atoms): 985 to 3,198 s each on 4 vCPUs (AMD EPYC, Intel Xeon).", "r²SCAN relaxation of the glass in the DFT code, 6 runs (108 atoms): 69 to 282 s each on 16 vCPUs (AMD EPYC, Intel Xeon).", "levels of the glass in the DFT code, once with HSE06 and twice with dielectric-dependent PBE0, 6 runs (108 atoms): 236 to 320 s each on 16 vCPUs (AMD EPYC).", "melt and quench of the insulator on the channel with PET-MAD, 10 runs (293 atoms): 756 to 1,630 s each on 16 vCPUs (AMD EPYC, Intel Xeon).", "r²SCAN relaxation of the stack in the DFT code, 10 runs (383 atoms): 380 to 723 s each on 16 vCPUs (AMD EPYC, Intel Xeon)."]}